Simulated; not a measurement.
{"formula": "Ca3Pt4As4", "space_group": "Pmmm", "property": "Bader charges", "method": {"name": "r²SCAN, with Bader's analysis of the density", "program": "our DFT code", "known_error": "In our tests on over 100 crystals, our DFT code's and VASP's mean charges of an element differed by 0.01 e in the median, and by about 0.3 e at most, in perchlorates, where our DFT code's match a calculation with all the electrons."}, "notes": ["Sites are numbered by element in the order of the structure's list, and are given only where an element's atoms differ by 0.05 e or more.", "A Bader charge is not an oxidation state: in a salt it's usually smaller, and in an alloy it also counts how the atoms share the space.", "Our own script averages the atoms' charges, and gives any maximum of the density on a bond between two like atoms of a non-metal or metalloid to those atoms.", "Electrons between the atoms, as in an electride, count as an atom's unless the density has a maximum there.", "The values leave out spin–orbit coupling."], "structure": {"cell": {"a": 4.114, "b": 4.268, "c": 12.557}, "sites": [["Ca", "1a", 0, 0, 0], ["Ca", "2r", 0, 0.5, 0.2991], ["Pt", "1c", 0, 0, 0.5], ["Pt", "1h", 0.5, 0.5, 0.5], ["Pt", "2s", 0.5, 0, 0.1878], ["As", "2s", 0.5, 0, 0.3794], ["As", "2t", 0.5, 0.5, 0.0999]], "relaxed_in": "r²SCAN", "starting_structure": "a calculated one from the Open Quantum Materials Database"}, "values": {"mean_charges_e": {"Ca": 1.47, "Pt": -0.75, "As": -0.35}, "charges_of_unlike_sites_e": {"Pt1": -0.47, "Pt2": -0.51, "Pt3": -1.01, "As1": -0.2, "As2": -0.5}, "mean_basin_volumes_Å3": {"Ca": 13.4, "Pt": 23.9, "As": 21.1}}, "ground_state": {"method": "r²SCAN", "program": "our DFT code", "energy_above_hull_meV_per_atom": 52, "magnetic_order": "none"}, "run_times": {"this_property": ["Our DFT code, r²SCAN single point with Bader charges (11 atoms, 420 k-points): 52 s on 4 vCPUs (AMD EPYC)."]}}